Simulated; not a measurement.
{"material": "amorphous Sc₂Zr₂O₇ on monolayer WSe₂", "family": "amorphous insulators on monolayer channels", "design": {"channel": "WSe2", "host": "Sc", "guest": "Zr", "share": 0.5, "nitrogen": 0}, "what": "one periodic stack of amorphous Sc₂Zr₂O₇ and monolayer WSe₂, with two interfaces", "formula": "Sc22W12Zr22H8O81Se24", "method": "A stack is periodic, with one perfect trigonal prismatic sheet of 12 formula units between the two faces of a film of the insulator. The film was melted and quenched alone by the learned potential PET-MAD, with every mass set to 25 u, and four hydrogens on each face, which extra anions balance (two H₂O in an oxide). Restraints kept it within 21 Å, the anions apart, and each hydrogen on an anion near its face. That potential, with D3's dispersion, laid the sheet on the film and set the stack's height. Then r²SCAN+rVV10 relaxed its atoms for up to about eight steps at Γ, and r²SCAN at one other k-point lined up the sheet and the film's middle by the potentials at their atoms. The insulator's edges are medians over 6 cells of the glass alone, which PET-MAD quenched and r²SCAN relaxed. They are from PBE0 with 1/ε∞ of exact exchange, in one snapshot of PET-MAD's zero-point and 300 K vibrations. The sheet is cut from the 2H crystal, as r²SCAN+rVV10 relaxes that. Its edges are the free sheet's in HSE06, each moved as spin–orbit coupling moves r²SCAN's. The code is our DFT code, but for the crystal, the spin–orbit shifts and the glass's ε∞, which are VASP's.", "check_against_measurements": {"summary": "This method failed its check, against 20 barriers for holes by photoemission on MoS₂ and WS₂ of one or more layers. A change of insulator was 1.31 eV off (root mean square), where 0.5 was allowed and predicting no change gives 1.28. The values were 1.0 eV off, and the worst, one each of TiO₂ and ZnO, 2.5 eV. Three changes of channel on silica were 0.95 eV off, against 0.57. Six conduction edges by internal photoemission were from 0.4 eV too low to 1.4 eV too high. These figures are from before hydrogen was tethered to the anions in the melt. The channel's gap, which the barrier for electrons subtracts, is unchecked, as are the density, the permittivity and the bonds.", "properties": {}}, "caveats": ["The barriers rest on the dipoles of the film's faces, which the potential and the assumed amount of hydrogen set, and the standard errors leave that out. The potential feels no long-range field, and nothing keeps a film unpolarised. So a stack's barriers are for the film's middle, between faces whose own can differ by 2 eV. An insulator that is grown on a sheet may meet it quite differently, and its screening of the sheet's gap isn't included.", "A stack has a gap if r²SCAN gives it over 0.3 eV at its one k-point. The others are averaged in, and the mean is unsound if they are the majority.", "By our own rule, a cell is partly crystallised if its cations' strongest Bragg peak is over half a perfect crystal's. Glassy ones have 0.15 to 0.4 of it, and some lie between.", "The hybrid's gaps of these glasses can miss those of real films by about 2 eV either way. Silica's is 9.9 eV against a measured 8.9 (Afanas'ev and Stesmans, 2000).", "The quick quench leaves defects in some films, such as molecules of water, or silicon with under four anions."], "this_stack": {"electron_barrier_ev": 1.577, "hole_barrier_ev": 2.457, "r2scan_gap_at_one_k_point_ev": 2.276}, "mean_of_all_stacks": {"electron_barrier_ev": 1.65, "hole_barrier_ev": 2.384, "percent_with_a_gap": 100.0}, "partly_crystallised": false, "strongest_bragg_peak_of_the_cations": 0.235, "closest_pair_across_without_hydrogen": {"atoms": "Se–O", "angstrom": 3.05}, "hydrogens_on_no_anion": 0, "oxygens_with_two_or_more_hydrogens": 0, "quench_ps": 14.7, "structure_from_learned_potential": {"lattice_angstrom": [[11.424, 0.0, 0.0], [-5.712, 9.894, 0.0], [0.0, 0.0, 23.217]], "sites_fractional": [["W", 0.173, 0.6671, 0.0668], ["Se", 0.8398, 0.3353, 0.9947], ["Se", 0.8399, 0.3344, 0.1383], ["W", 0.3412, 0.0025, 0.0655], ["Se", 0.0066, 0.6673, 0.9959], ["Se", 0.0071, 0.6688, 0.1387], ["W", 0.1736, 0.1695, 0.0654], ["Se", 0.8385, 0.8342, 0.9958], ["Se", 0.8402, 0.8356, 0.1384], ["W", 0.3403, 0.5018, 0.0659], ["Se", 0.0055, 0.1677, 0.9942], ["Se", 0.0059, 0.1674, 0.1367], ["W", 0.5066, 0.8347, 0.0664], ["Se", 0.1733, 0.5016, 0.9943], ["Se", 0.1739, 0.5004, 0.1378], ["W", 0.5072, 0.3352, 0.0658], ["Se", 0.1731, 0.0015, 0.9946], ["Se", 0.1748, 0.0037, 0.1365], ["W", 0.6724, 0.6681, 0.0671], ["Se", 0.3407, 0.3357, 0.9938], ["Se", 0.3405, 0.3349, 0.1368], ["W", 0.8385, 0.0011, 0.0663], ["Se", 0.5073, 0.6684, 0.9946], ["Se", 0.5055, 0.6678, 0.1386], ["W", 0.673, 0.1683, 0.0664], ["Se", 0.3394, 0.8337, 0.9946], ["Se", 0.3404, 0.8359, 0.1371], ["W", 0.8401, 0.5013, 0.0671], ["Se", 0.5075, 0.1688, 0.994], ["Se", 0.5061, 0.1686, 0.1378], ["W", 0.0064, 0.8346, 0.0667], ["Se", 0.6748, 0.503, 0.995], ["Se", 0.6724, 0.5009, 0.1384], ["W", 0.0064, 0.3349, 0.0661], ["Se", 0.6726, 0.0013, 0.9948], ["Se", 0.6727, 0.0015, 0.1382], ["O", 0.2836, 0.3516, 0.8248], ["O", 0.2162, 0.8761, 0.4216], ["O", 0.7941, 0.9222, 0.59], ["O", 0.1385, 0.5025, 0.4957], ["O", 0.4411, 0.8453, 0.3777], ["Zr", 0.2721, 0.1886, 0.3869], ["Zr", 0.4472, 0.5056, 0.3462], ["Zr", 0.1413, 0.8595, 0.3288], ["Sc", 0.7814, 0.206, 0.3514], ["Zr", 0.0314, 0.5942, 0.7846], ["Zr", 0.5985, 0.3381, 0.3549], ["O", 0.4964, 0.8191, 0.714], ["O", 0.9564, 0.5483, 0.436], ["Sc", 0.4336, 0.9503, 0.5487], ["O", 0.0475, 0.7303, 0.5168], ["O", 0.0896, 0.7902, 0.773], ["Zr", 0.3088, 0.7748, 0.6768], ["O", 0.7988, 0.3965, 0.5264], ["O", 0.6173, 0.1053, 0.793], ["O", 0.2662, 0.9773, 0.5285], ["O", 0.627, 0.5463, 0.7226], ["Zr", 0.0876, 0.3164, 0.3047], ["O", 0.9189, 0.4599, 0.7255], ["Sc", 0.343, 0.189, 0.5449], ["Zr", 0.2093, 0.2767, 0.6443], ["Zr", 0.7699, 0.0891, 0.7663], ["Zr", 0.1316, 0.8524, 0.5903], ["Zr", 0.4329, 0.0154, 0.3942], ["Sc", 0.7298, 0.4479, 0.7309], ["O", 0.7682, 0.039, 0.6827], ["O", 0.1677, 0.25, 0.2475], ["O", 0.6446, 0.0285, 0.5709], ["O", 0.7139, 0.6373, 0.5387], ["Zr", 0.9212, 0.7953, 0.8088], ["O", 0.3245, 0.7593, 0.5083], ["Sc", 0.7148, 0.0548, 0.4802], ["Sc", 0.1664, 0.6878, 0.4554], ["O", 0.9468, 0.6888, 0.3319], ["O", 0.8992, 0.1524, 0.3061], ["Sc", 0.3253, 0.6963, 0.3159], ["O", 0.3274, 0.9329, 0.6281], ["O", 0.4161, 0.7668, 0.6078], ["Zr", 0.1216, 0.1977, 0.7863], ["O", 0.238, 0.2905, 0.5548], ["O", 0.5182, 0.1688, 0.5752], ["O", 0.638, 0.5265, 0.3213], ["O", 0.587, 0.6404, 0.4107], ["O", 0.9059, 0.2011, 0.5164], ["O", 0.3753, 0.4001, 0.4218], ["Sc", 0.1738, 0.9812, 0.7358], ["O", 0.0814, 0.4775, 0.8376], ["O", 0.9307, 0.0074, 0.4617], ["O", 0.0843, 0.1075, 0.706], ["O", 0.4572, 0.5699, 0.5485], ["O", 0.0839, 0.9293, 0.2611], ["O", 0.856, 0.5879, 0.7991], ["O", 0.1169, 0.2173, 0.3705], ["Sc", 0.8443, 0.5856, 0.4974], ["O", 0.7103, 0.7055, 0.8272], ["O", 0.3353, 0.181, 0.7393], ["Sc", 0.6094, 0.2678, 0.4875], ["O", 0.6456, 0.8536, 0.4767], ["O", 0.5789, 0.1425, 0.3398], ["O", 0.2684, 0.4946, 0.3235], ["O", 0.68, 0.467, 0.4309], ["O", 0.0382, 0.4645, 0.2705], ["O", 0.1867, 0.6046, 0.728], ["Sc", 0.841, 0.1432, 0.6028], ["O", 0.3387, 0.7292, 0.8253], ["O", 0.5751, 0.3607, 0.7946], ["Zr", 0.2976, 0.5904, 0.555], ["O", 0.1332, 0.6759, 0.6242], ["O", 0.0548, 0.8764, 0.6642], ["Zr", 0.4705, 0.899, 0.79], ["O", 0.3086, 0.05, 0.3412], ["Zr", 0.5949, 0.5447, 0.617], ["O", 0.2769, 0.1369, 0.626], ["Sc", 0.6165, 0.8776, 0.6295], ["O", 0.8454, 0.8517, 0.7364], ["O", 0.2055, 0.1288, 0.4714], ["O", 0.018, 0.9364, 0.5501], ["O", 0.2753, 0.8242, 0.2729], ["O", 0.6176, 0.2625, 0.6877], ["O", 0.786, 0.8411, 0.3488], ["O", 0.5272, 0.3714, 0.5343], ["O", 0.1923, 0.4618, 0.621], ["O", 0.7397, 0.0287, 0.3932], ["O", 0.878, 0.3225, 0.6262], ["O", 0.9704, 0.8028, 0.8909], ["Sc", 0.9741, 0.523, 0.3465], ["O", 0.7816, 0.3835, 0.3262], ["Sc", 0.2714, 0.5319, 0.7958], ["Sc", 0.797, 0.8372, 0.5146], ["O", 0.0154, 0.1482, 0.6105], ["O", 0.9502, 0.1993, 0.8034], ["Zr", 0.6097, 0.8247, 0.3868], ["O", 0.414, 0.314, 0.3248], ["O", 0.2177, 0.3636, 0.7264], ["O", 0.4646, 0.2121, 0.4242], ["O", 0.0832, 0.007, 0.8069], ["O", 0.9805, 0.3564, 0.3829], ["O", 0.4235, 0.3993, 0.6579], ["O", 0.0703, 0.9682, 0.3797], ["Zr", 0.43, 0.3936, 0.7511], ["O", 0.4545, 0.5827, 0.7739], ["Zr", 0.782, 0.6714, 0.3713], ["Sc", 0.0576, 0.1456, 0.5239], ["Sc", 0.9305, 0.0356, 0.3724], ["O", 0.168, 0.6713, 0.363], ["O", 0.3506, 0.9398, 0.7346], ["Zr", 0.9429, 0.3741, 0.4687], ["Zr", 0.082, 0.9174, 0.466], ["O", 0.7476, 0.2404, 0.4385], ["O", 0.5264, 0.0438, 0.4735], ["Sc", 0.7057, 0.3243, 0.6093], ["Sc", 0.5243, 0.506, 0.4805], ["Sc", 0.9331, 0.9571, 0.6581], ["O", 0.6293, 0.7173, 0.6545], ["Zr", 0.6353, 0.7328, 0.7454], ["O", 0.5058, 0.7015, 0.3162], ["O", 0.8761, 0.7534, 0.4498], ["Sc", 0.0461, 0.4857, 0.6574], ["O", 0.7436, 0.5039, 0.6353], ["Sc", 0.4272, 0.1285, 0.6698], ["O", 0.6594, 0.9031, 0.7973], ["H", 0.9786, 0.4435, 0.2379], ["H", 0.1571, 0.161, 0.2439], ["H", 0.9944, 0.8785, 0.2453], ["H", 0.3111, 0.8789, 0.2387], ["H", 0.6729, 0.6137, 0.8404], ["H", 0.0421, 0.8829, 0.9083], ["H", 0.5479, 0.2686, 0.8048], ["H", 0.0186, 0.3803, 0.8384]]}, "structure_after_r2scan": {"lattice_angstrom": [[11.424, 0.0, 0.0], [-5.712, 9.894, 0.0], [0.0, 0.0, 23.217]], "sites_fractional": [["W", 0.2217, 0.6153, 0.0504], ["Se", 0.888, 0.2825, 0.978], ["Se", 0.8883, 0.2819, 0.1222], ["W", 0.3884, 0.9488, 0.05], ["Se", 0.0551, 0.6141, 0.9789], ["Se", 0.0547, 0.6154, 0.1224], ["W", 0.2216, 0.1158, 0.0495], ["Se", 0.8878, 0.7823, 0.9783], ["Se", 0.8877, 0.7824, 0.1216], ["W", 0.3876, 0.4484, 0.0499], ["Se", 0.0548, 0.1162, 0.9775], ["Se", 0.0543, 0.1149, 0.1212], ["W", 0.5551, 0.7825, 0.0499], ["Se", 0.2216, 0.4495, 0.9779], ["Se", 0.2214, 0.4488, 0.1221], ["W", 0.5541, 0.2823, 0.0498], ["Se", 0.2219, 0.9486, 0.9781], ["Se", 0.2215, 0.9491, 0.1218], ["W", 0.7207, 0.6151, 0.0499], ["Se", 0.388, 0.2826, 0.9775], ["Se", 0.3873, 0.2818, 0.122], ["W", 0.8875, 0.9491, 0.0496], ["Se", 0.5539, 0.6151, 0.9778], ["Se", 0.5544, 0.6153, 0.1219], ["W", 0.7215, 0.1154, 0.0499], ["Se", 0.3881, 0.782, 0.9781], ["Se", 0.3887, 0.7825, 0.1222], ["W", 0.8877, 0.4486, 0.0503], ["Se", 0.5547, 0.1155, 0.9779], ["Se", 0.5548, 0.1159, 0.1218], ["W", 0.0547, 0.7816, 0.05], ["Se", 0.7215, 0.4488, 0.9778], ["Se", 0.7205, 0.4487, 0.122], ["W", 0.0551, 0.2827, 0.0499], ["Se", 0.7209, 0.949, 0.9775], ["Se", 0.7216, 0.949, 0.122], ["O", 0.2779, 0.3633, 0.831], ["O", 0.2038, 0.8932, 0.4269], ["O", 0.7775, 0.9383, 0.5947], ["O", 0.1235, 0.5188, 0.5015], ["O", 0.4253, 0.8601, 0.3825], ["Zr", 0.2562, 0.201, 0.3907], ["Zr", 0.4305, 0.5198, 0.3511], ["Zr", 0.1269, 0.8747, 0.3303], ["Sc", 0.7663, 0.2226, 0.3558], ["Zr", 0.0263, 0.6188, 0.7941], ["Zr", 0.5831, 0.3537, 0.3602], ["O", 0.4802, 0.8358, 0.7206], ["O", 0.942, 0.5639, 0.4406], ["Sc", 0.4191, 0.9674, 0.5548], ["O", 0.0317, 0.746, 0.5203], ["O", 0.0714, 0.7994, 0.7587], ["Zr", 0.2899, 0.7917, 0.6847], ["O", 0.7835, 0.4127, 0.5311], ["O", 0.6098, 0.1212, 0.7999], ["O", 0.2511, 0.9954, 0.5334], ["O", 0.6141, 0.5615, 0.731], ["Zr", 0.0729, 0.3333, 0.3047], ["O", 0.9069, 0.4693, 0.7358], ["Sc", 0.3272, 0.2051, 0.5508], ["Zr", 0.1948, 0.2919, 0.6521], ["Zr", 0.7612, 0.1014, 0.7749], ["Zr", 0.1163, 0.8667, 0.5933], ["Zr", 0.417, 0.0296, 0.3998], ["Sc", 0.721, 0.4626, 0.7363], ["O", 0.757, 0.0509, 0.6903], ["O", 0.1471, 0.2794, 0.2405], ["O", 0.6273, 0.0431, 0.5784], ["O", 0.6982, 0.6536, 0.5439], ["Zr", 0.9155, 0.8077, 0.812], ["O", 0.3065, 0.7758, 0.5161], ["Sc", 0.7003, 0.071, 0.4849], ["Sc", 0.1518, 0.7043, 0.4607], ["O", 0.9326, 0.7049, 0.3376], ["O", 0.8839, 0.1702, 0.3099], ["Sc", 0.31, 0.7116, 0.3199], ["O", 0.3099, 0.948, 0.6334], ["O", 0.3982, 0.78, 0.6163], ["Zr", 0.1156, 0.2081, 0.795], ["O", 0.2213, 0.3033, 0.5617], ["O", 0.5021, 0.1842, 0.5788], ["O", 0.6221, 0.542, 0.3263], ["O", 0.5707, 0.6557, 0.4158], ["O", 0.8897, 0.2155, 0.5222], ["O", 0.3603, 0.4153, 0.4266], ["Sc", 0.1561, 0.9949, 0.7356], ["O", 0.0718, 0.485, 0.8408], ["O", 0.9169, 0.0256, 0.4647], ["O", 0.0668, 0.1204, 0.7141], ["O", 0.4391, 0.5857, 0.5554], ["O", 0.072, 0.9392, 0.2611], ["O", 0.8413, 0.6064, 0.7982], ["O", 0.1055, 0.2309, 0.3679], ["Sc", 0.8279, 0.6009, 0.5018], ["O", 0.7133, 0.7318, 0.8378], ["O", 0.3187, 0.1983, 0.7453], ["Sc", 0.5938, 0.2836, 0.4923], ["O", 0.632, 0.8703, 0.481], ["O", 0.5639, 0.1594, 0.3457], ["O", 0.2525, 0.5095, 0.3281], ["O", 0.6649, 0.4831, 0.4364], ["O", 0.0263, 0.4848, 0.2746], ["O", 0.1718, 0.6157, 0.7325], ["Sc", 0.8258, 0.1587, 0.6091], ["O", 0.3076, 0.7466, 0.8256], ["O", 0.5649, 0.3713, 0.7999], ["Zr", 0.2776, 0.605, 0.5633], ["O", 0.1176, 0.6901, 0.6294], ["O", 0.0354, 0.8977, 0.6631], ["Zr", 0.4576, 0.9163, 0.7962], ["O", 0.2947, 0.0625, 0.3449], ["Zr", 0.5788, 0.5618, 0.6229], ["O", 0.2636, 0.1538, 0.6332], ["Sc", 0.5986, 0.892, 0.637], ["O", 0.8365, 0.862, 0.7433], ["O", 0.1894, 0.1459, 0.4753], ["O", 0.0015, 0.9527, 0.5517], ["O", 0.258, 0.8343, 0.2738], ["O", 0.6025, 0.2754, 0.6921], ["O", 0.7711, 0.8565, 0.3535], ["O", 0.511, 0.3878, 0.5391], ["O", 0.1723, 0.4718, 0.6283], ["O", 0.7259, 0.0455, 0.3976], ["O", 0.86, 0.3374, 0.6323], ["O", 0.0226, 0.7414, 0.8689], ["Sc", 0.9607, 0.5392, 0.3514], ["O", 0.7672, 0.4014, 0.3325], ["Sc", 0.2558, 0.5454, 0.7983], ["Sc", 0.7831, 0.8535, 0.5195], ["O", 0.9999, 0.1621, 0.6176], ["O", 0.9418, 0.2041, 0.8129], ["Zr", 0.5953, 0.8406, 0.3912], ["O", 0.3975, 0.328, 0.3292], ["O", 0.2045, 0.379, 0.7348], ["O", 0.4487, 0.2266, 0.4291], ["O", 0.0747, 0.0111, 0.8135], ["O", 0.9666, 0.3715, 0.3878], ["O", 0.4101, 0.4182, 0.6648], ["O", 0.057, 0.9844, 0.3825], ["Zr", 0.4198, 0.4081, 0.7595], ["O", 0.4452, 0.6004, 0.7845], ["Zr", 0.7665, 0.6863, 0.3759], ["Sc", 0.041, 0.1582, 0.5297], ["Sc", 0.9162, 0.0524, 0.3756], ["O", 0.154, 0.6899, 0.367], ["O", 0.3433, 0.9645, 0.7399], ["Zr", 0.9281, 0.3898, 0.4735], ["Zr", 0.0666, 0.9338, 0.4692], ["O", 0.7331, 0.2567, 0.4435], ["O", 0.5127, 0.0593, 0.4791], ["Sc", 0.6885, 0.3389, 0.614], ["Sc", 0.5065, 0.5233, 0.4863], ["Sc", 0.9118, 0.9728, 0.6645], ["O", 0.6197, 0.7359, 0.6622], ["Zr", 0.6237, 0.7442, 0.7533], ["O", 0.4905, 0.7165, 0.3212], ["O", 0.8597, 0.7692, 0.4543], ["Sc", 0.0275, 0.5004, 0.6657], ["O", 0.725, 0.5175, 0.6415], ["Sc", 0.4131, 0.1426, 0.6769], ["O", 0.644, 0.914, 0.8038], ["H", 0.9789, 0.4763, 0.2391], ["H", 0.1522, 0.1985, 0.2345], ["H", 0.9883, 0.8951, 0.2402], ["H", 0.2937, 0.893, 0.2409], ["H", 0.6732, 0.6408, 0.8527], ["H", 0.1084, 0.8085, 0.885], ["H", 0.5408, 0.2796, 0.8098], ["H", 0.0086, 0.3877, 0.8405]]}, "definitions": "The barrier for holes is the channel's valence edge less the insulator's, and that for electrons is the insulator's conduction edge less the channel's. By our own rule, the glass's valence edge passes over one filled level for every 20 anions, which in oxides usually puts it 0.2 to 0.7 eV under the highest, and with nitrogen can put it further. Its conduction edge passes over up to as many empty levels that are spread over fewer than ten atoms.", "run_times": ["r²SCAN and HSE06 on the channel in our DFT code, 2 runs (3 to 12 atoms): 24 to 45 s each on 16 vCPUs (AMD EPYC, Intel Xeon).", "melt, quench and vibrations of the glass with PET-MAD, 6 runs (99 atoms): 992 to 1,340 s each on 4 vCPUs (Intel Xeon).", "r²SCAN relaxation of the glass in our DFT code, 6 runs (99 atoms): 78 to 622 s each on 16 vCPUs (AMD EPYC, Intel Xeon).", "levels of the glass in our DFT code, once with HSE06 and twice with dielectric-dependent PBE0, 6 runs (99 atoms): 232 to 508 s each on 16 vCPUs (AMD EPYC, Intel Xeon).", "melt and quench of the film with PET-MAD, 16 runs (133 atoms): 1,274 to 2,651 s each on 4 vCPUs (AMD EPYC, Intel Xeon).", "relaxation of the sheet on the film with PET-MAD and D3, 16 runs (169 atoms): 392 to 756 s each on 4 vCPUs (AMD EPYC, Intel Xeon).", "r²SCAN+rVV10 relaxation of the stack in our DFT code, 16 runs (169 atoms): 79 to 287 s each on 16 vCPUs (AMD EPYC, Intel Xeon)."]}